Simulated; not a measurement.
{"formula": "ScPd5Ga2", "space_group": "I4/mmm", "property": "relaxed structure and formation energy", "method": {"name": "r²SCAN", "program": "dft", "known_error": "On alloys and other crystals with few anions or none in our tests, it missed measured formation enthalpies by 0.05 eV per atom and volumes by 1.5% on average. Its competing phases and elements may have used any of our builds. Put on one zero, their energies agreed within 0.13 meV per atom in nine of ten, but about one magnetic run in fifty ended in another state."}, "notes": ["A learned potential took the relaxation's first steps, and DFT finished it. No distortion of lower symmetry was looked for, except any that an order of spins or orbitals brings, so the crystal may be unstable against one.", "The hull is built from a list of measured and predicted phases of these elements, in the same method. Most of those were relaxed by a learned potential and then loosely by DFT, which in a few left the potential's cell as it was.", "In our tests the cohesive energies of 22 transition metals missed by 0.4 eV per atom on average, and a compound carries its elements' errors in proportion.", "The states at the Fermi level are averaged over about 0.1 eV.", "A label such as Pd1 counts that element's sites, in the structure's order.", "The formation energy is relative to hcp Sc (ferromagnetic in r²SCAN, unlike the real metal; the moments lower that metal by about 40 meV per Sc atom), fcc Pd (ferromagnetic in r²SCAN, unlike the real metal; the moments lower that metal by about 10 meV per Pd atom) and α-Ga.", "Our list of phases has no other structure of this formula, so none was compared."], "values": {"formation_energy_eV_per_atom": -0.779, "energy_above_hull_meV_per_atom": 0, "cohesive_energy_eV_per_atom": 4.55, "band_gap_eV": 0.0, "states_at_fermi_level_per_eV_per_atom": 0.23, "unenhanced_sommerfeld_coefficient_mJ_per_K2_per_mol_of_atoms": 0.55, "density_g_per_cm3": 9.88, "volume_Å3_per_atom": 15.06, "magnetic_order": "none", "dimensions_of_bonding": 3, "is_polar": false, "nearest_neighbours_Å": {"Pd–Ga": 2.57, "Sc–Pd": 2.86}, "neighbours": {"Sc": "12 Pd (4 at 2.86 and 8 at 2.87 Å) [cuboctahedron]", "Pd1": "4 Sc at 2.86 Å and 8 Pd at 2.87 Å [cuboctahedron]", "Pd2": "4 Ga (2 at 2.57 and 2 at 2.65 Å), 6 Pd (4 at 2.86 and 2 at 2.87 Å) and 2 Sc at 2.87 Å [cuboctahedron]", "Ga": "8 Pd (4 at 2.57 and 4 at 2.65 Å) and 4 Ga at 2.86 Å [cuboctahedron]"}, "shortest_distances_of_other_pairs_Å": {"Sc–Ga": 3.74}, "lowest_mixture_of_other_formulas": [{"formula": "Pd2Ga", "space_group": "Pnma", "share_of_atoms": 0.45, "formation_energy_eV_per_atom": -0.645, "structure_is_from": "the Materials Project"}, {"formula": "Sc2Pd5Ga", "space_group": "Pbam", "share_of_atoms": 0.4, "formation_energy_eV_per_atom": -0.89, "structure_is_from": "Alexandria"}, {"formula": "ScPd3Ga2", "space_group": "P6_3/mmc", "share_of_atoms": 0.15, "formation_energy_eV_per_atom": -0.824, "structure_is_by_analogy": true}], "energy_above_that_mixture_meV_per_atom": -9}, "structure": {"cell": {"a": 4.046, "c": 14.72}, "sites": [["Sc", "2a", 0, 0, 0], ["Pd", "2b", 0, 0, 0.5], ["Pd", "8g", 0, 0.5, 0.1379], ["Ga", "4e", 0, 0, 0.2542]], "relaxed_in": "r²SCAN", "before_relaxation": {"source": "a calculated one, made by putting other elements into a structure from the Materials Project or the Crystallography Open Database and relaxing it with the learned potential PET-OMat", "space_group": "I4/mmm", "cell": {"a": 4.093, "c": 14.833}, "sites": [["Sc", "2a", 0, 0, 0], ["Pd", "2b", 0, 0, 0.5], ["Pd", "8g", 0, 0.5, 0.1377], ["Ga", "4e", 0, 0, 0.2539]]}}, "notes_on_the_results": {"notes": ["The relaxed crystal is itself among the listed phases, one built by analogy with a form of LuPd₅Al₂.", "No lower state came from starting with parallel spins."]}, "run_times": {"relaxation_and_ground_state": ["The learned potential PET-MAD, first guess at the structure, which DFT may not use (8 atoms): 9 s on 4 vCPUs (Intel Xeon).", "r²SCAN single point, 3 runs (8 atoms): from 5 s (288 k-points, light settings) to 11 s (72 k-points, spin-polarised) on 4 vCPUs (Intel Xeon), summing to 22 s.", "r²SCAN single point, 2 runs (8 atoms): 4 s (288 k-points, spin-polarised, light settings) and 4 s (800 k-points) on 16 vCPUs (AMD EPYC).", "r²SCAN relaxation (8 atoms, 400 k-points, 4 steps): 3 s on one H100 GPU.", "r²SCAN single point with band energies (8 atoms, 400 k-points, bands at 172 k-points): 36 s on 4 vCPUs (Intel Xeon Platinum 8259CL).", "Together these used 6.6 vCPU-minutes and 3 s of an H100."]}}